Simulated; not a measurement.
{"formula": "As2S3", "space_group": "P2_1/c", "property": "sound speeds, the Debye temperature, and rough estimates of the thermal conductivity", "method": {"name": "Christoffel's equation for sound, starting from the crystal as relaxed in LAK", "program": "VASP 6.6.1", "in_general": "The elastic constants, from strained cells in the ground state's own method, give the speeds and the Debye temperature. Cahill's model gives the conductivity of a glass, and Slack's formula a rough one for the crystal, with no scattering calculated and the anharmonicity guessed from Poisson's ratio. In our test on 51 measured crystals, with r²SCAN's elastic constants, Slack's was typically off by a factor of 2.6, either way. The ground state's own program gives the stresses. Our own scripts fit the elastic constants to them, and apply the published formulas."}, "values": {"longitudinal_sound_speed_of_a_polycrystal_in_km/s": null, "shear_sound_speed_of_a_polycrystal_in_km/s": null, "Debye_mean_of_the_sound_speeds_in_km/s": null, "highest_sound_speed_in_any_direction_in_km/s": null, "lowest_sound_speed_in_any_direction_in_km/s": null, "acoustic_impedance_of_a_polycrystal_in_MRayl": null, "Debye_temperature_from_the_elastic_constants_in_K": null, "least_lattice_thermal_conductivity_at_300_K_by_Cahill's_model_in_W/(m_K)": null, "lattice_thermal_conductivity_at_300_K_by_Slack's_formula_in_W/(m_K)": null}, "structure": {"cell": {"a": 4.655, "b": 10.142, "c": 12.303, "beta": 111.97}, "sites": [["As", "4e", 0.0646, 0.314, 0.2337], ["As", "4e", 0.3539, 0.1793, 0.0219], ["S", "4e", 0.0559, 0.7185, 0.1199], ["S", "4e", 0.1552, 0.1193, 0.1583], ["S", "4e", 0.4053, 0.6291, 0.9006]], "relaxed_in": "LAK", "starting_structure": "a measured one from the Crystallography Open Database"}, "notes_on_the_results": {"notes": ["Sound, from the elastic constants by VASP's LAK: not settled. Two cells with opposite strains lie on average 0.08 meV per atom lower than they would if their stress were linear in the strain, so the stresses give no reliable elastic constants. That happens where the atoms are about to shift off their places, and any strain of that kind tips them."]}, "run_times": {"this_calculation": ["The learned potential PET-OMat, finite-difference Hessian to precondition DFT's relaxation, 9 runs (20 atoms): 13 to 17 s each on 4 vCPUs (AMD EPYC), summing to 2.2 min.", "VASP, LAK relaxation in a fixed cell for the elastic constants, 5 runs (20 atoms, 40 k-points): from 20 min (7 steps) to 28 min (10 steps) on 16 vCPUs, summing to 1.9 h.", "VASP, LAK relaxation in a fixed cell for the elastic constants, 4 runs (20 atoms, 40 k-points): from 20 min to 26 min (both of those: 11 steps) on 32 vCPUs, summing to 94 min.", "Together these used 81 vCPU-hours."]}}